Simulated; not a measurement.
{"formula": "AmOBr", "space_group": "P4/nmm", "property": "band gap", "method": {"name": "HSE06, without phonons or spin–orbit coupling", "program": "our DFT code", "known_error": "We have no test on such magnets, and in our tests on four magnetic dioxides of actinides HSE06 missed the measured gap by 0.3 eV on average."}, "notes": ["With americium this gap may depend on the code: in our one test, of its diiodide, VASP's was 0.4 eV narrower than our DFT code's.", "HSE06 with spin–orbit coupling isn't set up here for magnets.", "Spin–orbit coupling, which is left out, splits a partly filled f shell, and may change this gap markedly.", "The remaining notes are on the crystal's structure and ground state.", "Nearly all the compounds of Am from which the hull is built are copies of like elements' compounds, so a missing competing phase is likelier than usual.", "A partly filled 5f shell has several states in r²SCAN, and a calculation can end in one that is up to 0.1 eV per atom above the lowest, with another gap and another ranking of the magnetic orders. In our tests against measurement, r²SCAN bound trivalent americium too weakly, by about 0.8 eV for each Am atom, and tetravalent by 0.4. So it can make americium divalent where it really isn't.", "The ground state's moments on americium are the spins alone, without the orbital moments that spin–orbit coupling brings. In trivalent americium, the usual kind, the orbital moment cancels the spin, so americium may really have no moment.", "r²SCAN can give a metal moments that are too large, or that the real one lacks, and can choose the wrong order."], "caution": "The crystal's structure or ground state is in some doubt; see the notes after the results.", "values": {"band_gap_eV": 2.29, "gap_type": "direct", "valence_top_at": "Γ", "conduction_bottom_at": "Γ", "least_direct_gap_eV": 2.29, "band_gap_with_spin_orbit_eV": null}, "structure": {"origin_choice": 2, "cell": {"a": 3.937, "c": 8.488}, "sites": [["Am", "2c", 0.25, 0.25, 0.1445], ["O", "2a", 0.75, 0.25, 0], ["Br", "2c", 0.25, 0.25, 0.6651]], "relaxed_in": "r²SCAN", "starting_structure": "a measured one from the Crystallography Open Database"}, "ground_state": {"method": "r²SCAN", "program": "our DFT code", "energy_above_hull_meV_per_atom": 0, "band_gap_eV": 0.0, "band_gap_with_spin_orbit_eV": 0.0, "magnetic_order": "ferromagnetic", "kind_of_order_is_decided_in_this_method": false}, "notes_on_the_results": {"notes": ["Both edges belong to the majority spin.", "The structure was relaxed as a metal's, since r²SCAN leaves it no gap.", "The remaining notes are on the crystal's structure and ground state.", "Its volume ends 9% larger and its cell's c ends 11% longer than in the measured structure from which it began, which is beyond the usual error.", "The magnetic order is undecided, since the lowest states are too close to rank with confidence.", "r²SCAN puts the filled 5f levels of americium too high and the empty ones too low, which can close a gap, and then makes its magnetic order unreliable. Such salts are usually insulators, so the real crystal may well have a gap.", "Spin–orbit coupling takes the ground state's density of states at the Fermi level from 0.31 to 1.14 per eV per atom. So large a change may come from a sharp peak, and is then unreliable."]}, "run_times": {"this_property": ["Our DFT code, HSE06 single point with band energies, 2 runs (6 atoms, 128 k-points, bands at 6 k-points, spin-polarised): 2.4 to 2.6 min each on 16 vCPUs (AMD EPYC).", "Our DFT code, PBEsol+U single point, 2 runs (6 atoms, 16 k-points, spin-polarised): 4 to 6 s each on 4 vCPUs (AMD EPYC).", "Our DFT code, PBEsol+U search for the lowest filling of the orbitals (6 atoms, 16 k-points, spin-polarised, light settings): 11 s on 4 vCPUs (AMD EPYC).", "Together these used 82 vCPU-minutes."]}}